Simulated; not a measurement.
{"formula": "UPtGe", "space_group": "Imm2", "property": "surface energy and work function", "of": {"face": "(1 0 1)", "terminations": ["half a plane of Pt, with U at 1.15 Å beneath it as cut", "half a plane of Pt, with 2 Ge at 1.25 Å beneath it as cut"]}, "method": {"name": "r²SCAN on a slab", "program": "dft", "known_error": "In our r²SCAN tests on four faces of Fe and Ni, work functions were 0.25 to 1.0 eV too low, and Fe's mean surface energy matched measurement; other magnets' are untested."}, "notes": ["The slab was started in the crystal's magnetic order, and no other was tried at the face.", "Its f electrons can settle in other orbitals than the crystal's, which isn't checked directly. In our tests that moved a metal's surface energy by about 0.1 J/m², and made an oxide's far too high.", "The surface stress is rough: in our test on one face of a metal, it went from 0.8 to 1.9 N/m with the mesh and the thickness.", "The moments are sizes, for each element's outermost atoms, however deep those lie. Each is within a sphere whose radius is about 0.4 of its atom's shortest bond, so a change in that bond at the face changes the value by that alone.", "The cut leaves half of one plane on each side, and a face that ends in a whole plane can have very different values.", "The slab's two sides differ, so its energy and stress are their means, and any pair of numbers is in the order of the terminations.", "The slab is bare and stoichiometric. A learned potential (PET-OMat) chose its cut and starting positions, from which r²SCAN relaxed it, with its middle held. A reconstruction may have been missed, and no other thickness was tried.", "The values leave out spin–orbit coupling.", "The remaining notes are on the crystal's structure and ground state.", "A partly filled 5f shell has several states in r²SCAN, and a calculation can end in one that is up to 0.1 eV per atom above the lowest, with another gap and another ranking of the magnetic orders. In our tests, r²SCAN's volumes for metals with moments on uranium ran from 4% too small to 7% too large.", "DFT can miss strong correlation in the 5f bands of uranium, so the real states at the Fermi level may be quite different.", "r²SCAN can give a metal moments that are too large, or that the real one lacks, and can choose the wrong order."], "caution": "Some of these results are doubtful; see the notes after them.", "values": {"mean_surface_energy_J_per_m2": 1.62, "work_function_eV": [3.9, 4.58], "mean_tensile_surface_stress_averaged_over_directions_N_per_m": 0.8, "outer_atoms_move_out_from_slab_middle_A": [{"Pt": -0.18}, {"Pt": -0.53}], "moment_within_spheres_of_topmost_atoms_μB": [{"U": 2.53}, {"U": {"least": 1.89, "greatest": 2.33}}], "their_moment_within_spheres_in_the_crystal_μB": [{"U": 2.26}, {"U": 2.34}]}, "structure": {"cell": {"a": 4.375, "b": 7.252, "c": 7.582}, "sites": [["U", "2a", 0, 0, 0], ["U", "2b", 0, 0.5, 0.0559], ["Pt", "4d", 0, 0.2144, 0.3599], ["Ge", "4d", 0, 0.2848, 0.6892]], "relaxed_in": "r²SCAN", "starting_structure": "a measured one from the Crystallography Open Database", "slab": {"atoms": 48, "thickness_A": 15.2, "surface_cell": {"a": 7.25, "b": 8.74, "gamma": 90.0}}}, "ground_state": {"method": "r²SCAN", "program": "dft", "energy_above_hull_meV_per_atom": 0, "magnetic_order": "antiferromagnetic"}, "notes_on_the_results": {"notes": ["Those differ slightly, which adds to the error of any difference between the runs, and can by itself fail a check.", "The cut breaks 18.9 U–Pt (3.06 to 3.19 Å), 12.6 U–Ge (3.05 to 3.18 Å) and 9.5 Pt–Ge (2.54 to 2.55 Å) bonds per nm², for the two new faces together.", "Another cut of this face gives 1.68 J/m², as the mean of its two sides.", "The remaining notes are on the crystal's structure and ground state.", "The ground state's moments on uranium are the spins alone, without the orbital moments that spin–orbit coupling brings. The real moments on uranium, and their order, may be quite different, and in many such metals they vanish."]}, "run_times": {"this_property": ["The learned potential PET-OMat, first guess at the structure, which DFT may not use (12 atoms): 9 s on 4 vCPUs (AMD EPYC).", "The learned potential PET-OMat, screening and relaxations of candidate slabs, 3 runs (at most 96 atoms): from 49 s (1 face) to 3.2 min (12 faces) on 16 vCPUs (AMD EPYC), summing to 5.0 min.", "r²SCAN relaxation in a fixed cell, 2 runs (24 atoms, 35 k-points, spin-polarised, cell with vacuum): 3.9 min (5 steps) and 7.1 min (7 steps) on 16 vCPUs (Intel Xeon).", "r²SCAN single point, 6 runs (spin-polarised): from 1.8 min (12 atoms, 900 k-points) to 10 min (24 atoms, 70 k-points, cell with vacuum) on 16 vCPUs (Intel Xeon), summing to 32 min.", "r²SCAN relaxation in a fixed cell, 3 runs (spin-polarised, cell with vacuum): from 37 min (36 atoms, 25 k-points, 5 steps) to 4.6 h (48 atoms, 25 k-points, 11 steps) on 16 vCPUs (Intel Xeon), summing to 6.2 h.", "r²SCAN relaxation in a fixed cell (36 atoms, 25 k-points, spin-polarised, cell with vacuum, 5 steps): 99 min on 32 vCPUs (Intel Xeon).", "r²SCAN single point (36 atoms, 56 k-points, spin-polarised, cell with vacuum): 48 min on 16 vCPUs (Intel Xeon).", "r²SCAN single point, 3 runs (spin-polarised, cell with vacuum): from 66 min (24 atoms, 100 k-points) to 2.5 h (36 atoms, 56 k-points) on 32 vCPUs (Intel Xeon), summing to 5.0 h.", "r²SCAN relaxation in a fixed cell, with its SCF unconverged (36 atoms, 25 k-points, spin-polarised, cell with vacuum): 27 min on 16 vCPUs (Intel Xeon).", "r²SCAN single point, with its SCF unconverged, 2 runs (spin-polarised, cell with vacuum): 41 min (24 atoms, 100 k-points) and 65 min (36 atoms, 56 k-points) on 16 vCPUs (Intel Xeon).", "Together these used 374 vCPU-hours.", "These runs were for 6 cuts of its faces together."]}}